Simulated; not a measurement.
{"formula": "Na2SrHgBr6", "space_group": "R3", "property": "band gap", "method": {"name": "HSE06, without phonons or spin–orbit coupling, but for the values that name the coupling", "program": "dft", "known_error": "In our tests on 150 semiconductors to which it gave 1 to 4 eV, HSE06 missed the measured gap by 0.3 eV on average, and was up to about 1 eV too narrow in ionic ones."}, "notes": ["HSE06's band edges were sought on its k-mesh, at points where the ground state's bands lie at or near their edges, and where its own levels pointed to a narrower gap. So a place that symmetry doesn't fix is usually taken from those bands, and is only rough.", "The change that spin–orbit coupling makes to the gap is from HSE06 made self-consistent with it.", "In our tests on 16 gaps under 4 eV, HSE06 with the coupling was 0.2 eV narrower than measured on average, and it can be 1 eV narrower in an ionic crystal.", "Coordinates of k are in the reciprocal axes of the conventional cell."], "values": {"band_gap_eV": 3.48, "gap_type": "indirect", "valence_top_at": "near k = (0.16, 0.21, 0.16)", "conduction_bottom_at": "Γ", "least_direct_gap_eV": 3.56, "least_direct_gap_at": "Γ", "band_gap_with_spin_orbit_eV": 3.38, "least_direct_gap_with_spin_orbit_eV": 3.47}, "structure": {"cell": {"a": 7.338, "c": 19.848}, "sites": [["Na", "3a", 0, 0, 0], ["Na", "3a", 0, 0, 0.4978], ["Sr", "3a", 0, 0, 0.1964], ["Hg", "3a", 0, 0, 0.6937], ["Br", "9b", 0.0131, 0.7079, 0.5989], ["Br", "9b", 0.0202, 0.3419, 0.7612]], "relaxed_in": "r²SCAN+rVV10", "starting_structure": "a calculated one from the Alexandria database"}, "ground_state": {"method": "r²SCAN+rVV10", "program": "dft", "energy_above_hull_meV_per_atom": 56, "band_gap_eV": 2.79, "band_gap_with_spin_orbit_eV": 2.7, "magnetic_order": "none"}, "run_times": {"this_property": ["HSE06 single point with band energies, 2 runs (10 atoms): 17 s (16 k-points, bands at 2 k-points) and 37 s (3×3×3 k-mesh, bands at 5 k-points) on 16 vCPUs (Intel Xeon).", "HSE06+SOC single point with band energies (10 atoms, 16 k-points, bands at 2 k-points): 4.2 min on 16 vCPUs (Intel Xeon).", "Together these used 82 vCPU-minutes."]}}